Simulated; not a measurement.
{"formula": "Ba2SnGe", "space_group": "Amm2", "property": "relaxed structure and formation energy", "method": {"name": "r²SCAN", "program": "dft", "known_error": "On alloys and other crystals with few anions or none in our tests, it missed measured formation enthalpies by 0.05 eV per atom and volumes by 1.5% on average. Its competing phases and elements may have used any of our builds. Put on one zero, their energies agreed within 0.13 meV per atom in nine of ten, but about one magnetic run in fifty ended in another state."}, "notes": ["A learned potential took the relaxation's first steps, and DFT finished it. No distortion of lower symmetry was looked for, except any that an order of spins or orbitals brings, so the crystal may be unstable against one.", "The values with spin–orbit coupling rest on a further run, with no atom moved. All the others leave it out.", "The hull is built from a list of measured and predicted phases of these elements, in the same method. Most of those were relaxed by a learned potential and then loosely by DFT, which in a few left the potential's cell as it was.", "The states at the Fermi level are averaged over about 0.1 eV.", "A label such as Ba1 counts that element's sites, in the structure's order.", "The formation energy is relative to bcc Ba, grey Sn and diamond Ge.", "r²SCAN puts grey tin, the reference for Sn, about 0.1 eV per atom too far below white tin, the metal (against the real difference in Mehl et al., arXiv:2010.07168). So a metal's formation energy can be about 0.1 eV too high for each Sn atom, as our fit to measured intermetallics also finds, with a wide scatter. That changes its energy above the hull only where elemental Sn is a competing phase."], "values": {"formation_energy_eV_per_atom": -0.766, "energy_above_hull_meV_per_atom": 17, "cohesive_energy_eV_per_atom": 3.57, "band_gap_eV": 0.0, "states_at_fermi_level_per_eV_per_atom": 0.25, "unenhanced_sommerfeld_coefficient_mJ_per_K2_per_mol_of_atoms": 0.59, "density_g_per_cm3": 5.29, "volume_Å3_per_atom": 36.58, "magnetic_order": "none", "formation_energy_with_spin_orbit_eV_per_atom": -0.767, "band_gap_with_spin_orbit_eV": 0.0, "states_at_fermi_level_with_spin_orbit_per_eV_per_atom": 0.25, "dimensions_of_bonding": 3, "is_polar": true, "nearest_neighbours_Å": {"Sn–Ge": 2.82, "Ba–Ge": 3.55, "Ba–Sn": 3.58}, "neighbours": {"Ba1": "4 Ge at 3.55 Å, 3 Sn (2 at 3.61 and 1 at 3.70 Å) and 8 Ba (2 at 4.05, 4 at 4.46 and 2 at 4.52 Å)", "Ba2": "4 Sn at 3.58 Å, 3 Ge (1 at 3.59 and 2 at 3.68 Å) and 8 Ba (2 at 4.05, 4 at 4.46 and 2 at 4.52 Å)", "Sn": "2 Ge at 2.82 Å (106° apart) and 7 Ba (4 at 3.58, 2 at 3.61 and 1 at 3.70 Å)", "Ge": "2 Sn at 2.82 Å (106° apart) and 7 Ba (4 at 3.55, 1 at 3.59 and 2 at 3.68 Å)"}, "lowest_mixture_of_other_formulas": [{"formula": "BaGe", "space_group": "Cmcm", "share_of_atoms": 0.5, "formation_energy_eV_per_atom": -0.719, "structure_is_from": "the Materials Project"}, {"formula": "BaSn", "space_group": "Cmcm", "share_of_atoms": 0.5, "formation_energy_eV_per_atom": -0.846, "structure_is_from": "the Materials Project"}], "energy_above_that_mixture_meV_per_atom": 17}, "structure": {"cell": {"a": 4.515, "b": 5.252, "c": 12.342}, "sites": [["Ba", "2a", 0, 0, 0], ["Ba", "2b", 0.5, 0, 0.2725], ["Sn", "2a", 0, 0, 0.7005], ["Ge", "2b", 0.5, 0, 0.5632]], "relaxed_in": "r²SCAN", "before_relaxation": {"source": "a calculated one from the Open Quantum Materials Database", "space_group": "Amm2", "cell": {"a": 4.533, "b": 5.257, "c": 12.473}, "sites": [["Ba", "2a", 0, 0, 0], ["Ba", "2b", 0.5, 0, 0.2741], ["Sn", "2a", 0, 0, 0.7018], ["Ge", "2b", 0.5, 0, 0.5641]]}}, "notes_on_the_results": {"notes": ["Another structure of this formula, one from Alexandria in space group P2_1/m, lies 2 meV per atom below the crystal, which counts as a tie, and has nearly the same volume.", "No moments survive from a start with parallel spins.", "It has no gap, as the valence and conduction bands overlap, by at least 0.44 eV.", "With spin–orbit coupling it has no gap, as the valence and conduction bands overlap by at least 0.42 eV. Without it there is none, as they overlap by at least 0.44 eV. The two overlaps come from different k-points, so a change in them needn't all be the coupling's."]}, "run_times": {"relaxation_and_ground_state": ["The learned potential PET-MAD, first guess at the structure, which DFT may not use (4 atoms): 8 s on 4 vCPUs (AMD EPYC).", "r²SCAN single point, 3 runs (4 atoms): from 8 s (216 k-points, light settings) to 14 s (216 k-points, spin-polarised, light settings) on 4 vCPUs (AMD EPYC), summing to 32 s.", "r²SCAN relaxation (4 atoms, 240 k-points, 6 steps): 26 s on 4 vCPUs (AMD EPYC).", "r²SCAN relaxation (4 atoms, 1,408 k-points, 6 steps): 20 s on 16 vCPUs (AMD EPYC).", "r²SCAN single point with band energies, 3 runs (4 atoms, 336 k-points): from 11 s (bands at 17 k-points) to 19 s (bands at 250 k-points) on 4 vCPUs (AMD EPYC), summing to 44 s.", "r²SCAN single point with band energies (4 atoms, 336 k-points, bands at 832 k-points): 14 s on 16 vCPUs (AMD EPYC).", "r²SCAN single point with density of states (4 atoms, 1,404 k-points): 18 s on 16 vCPUs (AMD EPYC).", "r²SCAN+SOC single point with density of states (4 atoms, 1,404 k-points): 34 s on 16 vCPUs (AMD EPYC).", "r²SCAN+SOC single point with band energies (4 atoms, 1,404 k-points, bands at 13 k-points): 30 s on 16 vCPUs (AMD EPYC).", "Together these used 38 vCPU-minutes."]}}